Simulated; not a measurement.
{"film": "organosilicate glass (SiCOH) with two methyl groups to three Si", "guest": "Na", "charge": "+1", "method": "Plane-wave PAW DFT in our DFT code, at Γ, in fixed periodic cells with one added atom of the guest. Many starts were proposed by a learned potential, and r²SCAN found every structure here, with a cutoff of 330 eV, coarse grids and a held total spin. Energies are single points at those structures, with a free spin and the program's search for lower electronic states, in r²SCAN, r²SCAN+rVV10 and PBEsol at 570 eV, and in HSE06 and DD-PBE0 at 510 eV. (The cutoffs are smooth, and the program's warnings quote their upper ends, 10% higher.) Another method may prefer another site, spin or path than r²SCAN's. DD-PBE0 is PBE0 with 1/ε∞ of exact exchange, here 0.48. A full shell with a wide gap was tested for a magnetic state only in r²SCAN. There is no spin–orbit coupling, and no thermal or zero-point term. A cell's highest filled and lowest empty Kohn–Sham levels are given where they lie at the guest, shifted for its images, which can put them outside the gap.", "cells": "The film is modelled by 5 periodic cells, with no surface, which were chosen from 12 for a low energy and a wide gap. Each was built from chosen groups, with no dangling bond, by Wooten, Winer and Weaire's bond switching on our own rough springs, at a chosen 1.45 g/cm³, so its chemistry is assumed, and a deposited film has more defects. The learned potential PET-MAD-S 1.6 then relaxed each, with or without a brief anneal, and kept whichever of 50 or more local disturbances lowered it, and r²SCAN+rVV10 relaxed it to zero stress. This record uses 4 of them.", "check_against_measurements": "This film and charge haven't been checked. In the method's main check, which it missed, singly charged ions' barriers in SiO₂ and As₂Se₃ were about a quarter too low. Six looser comparisons were from 56% too low to 31% too high, and four disputed or doubtful measurements were missed by factors of 2 to 9.", "known_errors": "Cells' barriers scatter by a median 21% of their mean. A missed chain leaves a barrier too high, and a missed site too low. Searched twice as hard from another seed, 11 barriers under 2.8 eV moved by a mean of 7% (37% at worst). Higher ones are usually too high: 11 moved by a mean of 12% (39% at worst), mostly downwards. The RPA, at r²SCAN's structures, differed from 113 full shells' barriers by a mean of 4%, and VASP's r²SCAN from 14 barriers by 1%. In cells four times as large, 9 barriers at charge +1 moved by a mean of 1.4%, and 3 other saddles weren't found again. Real films have rarer and deeper traps, and other defects, than a few small cells do.", "film_alone": {"atoms_in_a_cell": {"Si": 27, "C": 18, "O": 45, "H": 54}, "density_g_per_cm3": 1.6, "r²SCAN_permittivity_at_Γ_as_a_median_of_three_cells": {"static": 3.08, "optical": 2.09}, "gap_at_Γ_eV": {"r²SCAN": 6.3, "r²SCAN+rVV10": 6.16, "PBEsol": 5.66, "HSE06": 7.13, "DD-PBE0": 9.95}}, "definitions": "A cell's barrier is the highest top on the lowest chain of hops found that takes the guest from its lowest site to a site at least 10 Å away, and counts from the lowest site. The search, in r²SCAN, pulled the guest from the low sites in many directions, ran elastic bands between some of them, converged the saddles that mattered, and relaxed to both sides of each. The other methods were run only at the first site and r²SCAN's one or two highest tops, so they can miss their own highest. It's that atom's own barrier, with no field and no other defect. The charge is the whole cell's, and the barrier has no correction for its images. The film's strain energy is that of its atoms as they stand, with the guest taken away, over the untouched film. Its lasting change compares the last site with the first, each emptied and relaxed. Two of the film's atoms count as bonded up to 0.33 Å over their covalent radii's sum, unless both are Si, Ge, B or P and they share two or more N, O or C neighbours. A bond is listed as broken or made only if their distance also changes by over 0.5 Å, and a metal's contacts with metals, Si or Ge aren't listed.", "this_charge's_mean_energy_over_the_stablest_at_mid-gap_eV": {"r²SCAN": 0.0, "HSE06": 0.0}, "mean_barrier_eV": {"r²SCAN": 0.8, "r²SCAN+rVV10": 0.8, "PBEsol": 0.79, "HSE06": 0.8, "DD-PBE0": 0.77}, "methods_spread_percent_of_r²SCAN's": 4, "methods_agree_on_the_cells'_order": true, "rates": {"about": "log₁₀ of the rate a second of such a move, from each method's mean barrier, with an assumed prefactor of 10¹³ a second, no field, and the film and the charge unchanged. An error of 0.2 eV is 1.5 powers of ten at 400 °C.", "100 °C": {"r²SCAN": 2.2, "r²SCAN+rVV10": 2.2, "PBEsol": 2.3, "HSE06": 2.2, "DD-PBE0": 2.6, "r²SCAN's_slowest_and_fastest_cells": [0.2, 4.2]}, "400 °C": {"r²SCAN": 7.0, "r²SCAN+rVV10": 7.0, "PBEsol": 7.1, "HSE06": 7.0, "DD-PBE0": 7.2, "r²SCAN's_slowest_and_fastest_cells": [5.9, 8.1]}}, "by_cell": {"cell 1": {"search": "91 pulls and 4 bands met 63 sites and 16 converged saddles, in 4,538 force calls, of which the last 3,696 gained little or nothing.", "barrier_eV": {"r²SCAN": 0.92, "r²SCAN+rVV10": 0.93, "PBEsol": 0.91, "HSE06": 0.93, "DD-PBE0": 0.89, "RPA on r²SCAN's orbitals, at Γ only, with a screening cutoff of 400 eV": 0.9}, "r²SCAN": {"lowest_site": {"film's_bonds_changed": "none", "neighbours_Å": "H 2.32, O 2.33, O 2.34, H 2.43, O 2.43, O 2.47", "guest's_Bader_charge_e": 0.9, "cell's_moment_μB": 0, "film's_strain_energy_eV": 0.43, "atoms_within_3.6_Å_of_the_guest_xyz": "H -0.35 2.19 0.68; O -0.42 -1.00 2.07; O -1.37 0.27 -1.88; H 1.30 2.05 -0.05; O 1.81 -1.33 0.93; O -0.52 -2.04 -1.29; C 0.70 2.49 0.76; Si 0.72 -2.14 1.85; H 1.10 2.14 1.72; Si -0.95 -1.16 -2.59; O -2.85 -0.48 1.31; Si -1.89 -0.53 2.62; O 0.09 -3.32 0.92; Si -1.75 1.73 -2.49; H 3.40 0.78 -0.66; Si -0.02 -3.50 -0.70"}, "highest_top": {"distance_from_the_lowest_site_Å": 6.5, "film's_bonds_changed_since_then": "none", "neighbours_Å": "H 2.15, O 2.30, H 2.31, O 2.38, O 2.42", "guest's_Bader_charge_e": 0.9, "cell's_moment_μB": 0, "film's_strain_energy_eV": 0.59, "atoms_within_3.6_Å_of_the_guest_xyz": "H 0.52 2.08 -0.01; O -1.41 -1.82 -0.02; H 2.02 1.09 0.22; O 0.62 -1.67 1.57; C 1.50 1.82 -0.41; O -0.55 -0.76 -2.23; H 1.43 1.45 -1.43; Si -0.95 -2.19 -1.54; Si -0.86 -2.36 1.44; H 0.77 1.27 2.57; Si 1.67 -1.03 2.68; O 0.39 -3.06 -1.31; H -0.89 2.40 -2.17; O -1.79 -1.62 2.52; C 0.94 0.52 3.35; Si -0.55 0.33 -3.48"}, "hops": [{"top_eV": 0.85, "neighbours_at_the_top_Å": "O 2.21, O 2.21, O 2.27, O 2.49, O 2.64", "next_site_eV": 0.43, "neighbours_there_Å": "H 2.22, O 2.27, O 2.34, H 2.40, O 2.47, O 2.66, O 2.71, O 2.75", "guest_moves_Å": 5.1, "film's_largest_move_Å": 1.0, "lesser_sites_passed": 1}, {"top_eV": 0.92, "neighbours_at_the_top_Å": "H 2.15, O 2.30, H 2.31, O 2.38, O 2.42", "next_site_eV": 0.33, "neighbours_there_Å": "O 2.36, O 2.41, O 2.67, O 2.78", "guest_moves_Å": 5.0, "film's_largest_move_Å": 0.5}, {"top_eV": 0.73, "neighbours_at_the_top_Å": "H 2.31, O 2.35, H 2.38, H 2.42, H 2.54", "next_site_eV": 0.13, "neighbours_there_Å": "H 2.16, O 2.33, O 2.38, O 2.38, O 2.39", "guest_moves_Å": 5.0, "film's_largest_move_Å": 0.7}], "film's_bonds_changed_at_the_end": "none", "lasting_change_in_the_film_eV": 0.0}}, "cell 2": {"search": "109 pulls and 5 bands met 33 sites and 10 converged saddles, in 4,075 force calls, of which the last 3,520 gained little or nothing.", "barrier_eV": {"r²SCAN": 0.66, "r²SCAN+rVV10": 0.68, "PBEsol": 0.65, "HSE06": 0.65, "DD-PBE0": 0.7}, "r²SCAN": {"lowest_site": {"film's_bonds_changed": "none", "neighbours_Å": "O 2.32, O 2.34, O 2.42, O 2.44, O 2.46, O 2.56, O 2.61", "guest's_Bader_charge_e": 0.89, "cell's_moment_μB": 0, "film's_strain_energy_eV": 0.57, "atoms_within_3.6_Å_of_the_guest_xyz": "O 1.38 1.03 -1.56; O -2.10 0.97 -0.33; O -0.49 1.89 1.44; O -0.37 -0.61 -2.34; O -0.93 -1.10 1.99; O 0.79 -2.36 0.58; O 2.44 0.56 0.72; Si 0.44 -1.99 2.14; Si -2.10 1.75 1.12; Si 0.94 0.17 -2.86; Si 2.70 1.39 -0.66; O 1.61 -0.99 2.66; O -0.99 -2.90 -1.28; Si -1.50 -1.80 -2.37; Si 2.43 0.36 2.34; Si 0.46 -3.35 -0.69; Si -3.36 0.26 -1.11; O -2.86 -1.11 -1.80"}, "highest_top": {"distance_from_the_lowest_site_Å": 5.2, "film's_bonds_changed_since_then": "none", "neighbours_Å": "H 2.20, H 2.27, O 2.28, H 2.30, O 2.36, H 2.48", "guest's_Bader_charge_e": 0.91, "cell's_moment_μB": 0, "film's_strain_energy_eV": 0.42, "atoms_within_3.6_Å_of_the_guest_xyz": "H -1.15 1.54 1.08; H 1.85 -1.17 0.62; O 0.65 -0.20 -2.18; H 0.46 -1.37 1.79; O -1.84 0.08 -1.47; H 0.45 1.46 1.96; C 1.48 -1.65 1.53; C -0.52 1.97 1.86; Si -0.88 -0.14 -2.82; H 2.12 -1.30 2.34; H -1.06 1.81 2.80; H -3.29 0.53 1.24; Si 2.18 -0.55 -2.76"}, "hops": [{"top_eV": 0.35, "neighbours_at_the_top_Å": "O 2.20, O 2.30, O 2.34, O 2.41", "next_site_eV": 0.13, "neighbours_there_Å": "O 2.35, O 2.41, O 2.66, O 2.68", "guest_moves_Å": 3.2, "film's_largest_move_Å": 1.7, "lesser_sites_passed": 2}, {"top_eV": 0.66, "neighbours_at_the_top_Å": "H 2.20, H 2.27, O 2.28, H 2.30, O 2.36, H 2.48", "next_site_eV": 0.2, "neighbours_there_Å": "O 2.31, O 2.37, O 2.45, O 2.50", "guest_moves_Å": 4.8, "film's_largest_move_Å": 0.9}, {"top_eV": 0.58, "neighbours_at_the_top_Å": "O 2.34, O 2.37, H 2.41, H 2.48", "next_site_eV": 0.57, "neighbours_there_Å": "O 2.38, O 2.43, H 2.49", "guest_moves_Å": 3.9, "film's_largest_move_Å": 0.4, "lesser_sites_passed": 1}], "film's_bonds_changed_at_the_end": "none", "lasting_change_in_the_film_eV": 0.0}}, "cell 3": {"search": "121 pulls and 1 bands met 78 sites and 22 converged saddles, in 6,052 force calls, of which the last 3,724 gained little or nothing.", "barrier_eV": {"r²SCAN": 0.65, "r²SCAN+rVV10": 0.65, "PBEsol": 0.7, "HSE06": 0.65, "DD-PBE0": 0.6}, "r²SCAN": {"lowest_site": {"film's_bonds_changed": "none", "neighbours_Å": "O 2.37, O 2.41, O 2.49, O 2.52", "guest's_Bader_charge_e": 0.91, "cell's_moment_μB": 0, "film's_strain_energy_eV": 0.52, "atoms_within_3.6_Å_of_the_guest_xyz": "O 0.79 -0.48 -2.19; O -2.32 0.17 -0.61; O 0.55 2.41 0.30; O -0.46 -1.70 1.80; O -1.10 1.21 -2.69; Si 0.48 0.95 -2.97; O 1.32 2.08 -2.17; H 1.24 -3.02 -0.59; Si -3.27 -0.35 0.64; H 2.69 -2.07 -0.21; Si -2.56 0.99 -2.02; H 1.81 1.05 2.73; O -2.80 0.47 1.95; Si 0.38 2.87 1.88; Si -1.61 -2.78 1.31; O -1.11 2.42 2.33; Si 1.93 -1.63 -2.50; Si 1.12 3.22 -1.03; C 2.18 -2.64 -0.99; O -2.91 -1.93 0.86; Si -0.12 -1.27 3.36"}, "highest_top": {"distance_from_the_lowest_site_Å": 6.1, "film's_bonds_changed_since_then": "none", "neighbours_Å": "O 2.15, O 2.27, O 2.36, O 2.38, O 2.62, O 2.85", "guest's_Bader_charge_e": 0.89, "cell's_moment_μB": 0, "film's_strain_energy_eV": 0.6, "atoms_within_3.6_Å_of_the_guest_xyz": "O 1.16 -0.83 1.62; O -1.77 1.10 -0.89; O -1.87 -1.40 -0.29; O 0.66 1.94 -1.21; O 1.90 1.50 1.00; O 0.10 -2.33 -1.63; Si -0.82 2.02 -1.86; Si -2.70 -0.25 -1.12; Si -0.97 -2.77 -0.48; Si 1.92 0.47 2.25; Si 2.15 2.03 -0.53; H -2.29 0.83 1.82; O -0.11 -2.97 0.88; H 2.82 -0.07 -1.61; Si 1.03 -2.44 1.90; H -1.75 2.47 1.43"}, "hops": [{"top_eV": 0.52, "neighbours_at_the_top_Å": "O 2.27, H 2.33, H 2.36, O 2.42, O 2.87", "next_site_eV": 0.31, "neighbours_there_Å": "O 2.41, H 2.46, O 2.52, H 2.55, O 2.79, O 2.79", "guest_moves_Å": 4.3, "film's_largest_move_Å": 1.6}, {"top_eV": 0.47, "neighbours_at_the_top_Å": "O 2.33, H 2.41, O 2.41, O 2.57", "next_site_eV": 0.4, "neighbours_there_Å": "O 2.32, H 2.42, O 2.47, O 2.59, O 2.70, O 2.70", "guest_moves_Å": 2.4, "film's_largest_move_Å": 0.8}, {"top_eV": 0.65, "neighbours_at_the_top_Å": "O 2.15, O 2.27, O 2.36, O 2.38, O 2.62, O 2.85", "next_site_eV": 0.34, "neighbours_there_Å": "H 2.24, O 2.33, O 2.35, O 2.42, H 2.47, O 2.52, O 2.65", "guest_moves_Å": 3.5, "film's_largest_move_Å": 1.9, "lesser_sites_passed": 3}, {"top_eV": 0.42, "neighbours_at_the_top_Å": "H 2.17, O 2.31, O 2.43, H 2.47, O 2.51, O 2.56", "next_site_eV": 0.13, "neighbours_there_Å": "O 2.45, O 2.48, H 2.54, O 2.57, O 2.90", "guest_moves_Å": 3.7, "film's_largest_move_Å": 1.6, "lesser_sites_passed": 1}], "film's_bonds_changed_at_the_end": "none", "lasting_change_in_the_film_eV": 0.0}}, "cell 4": {"search": "100 pulls and 7 bands met 53 sites and 16 converged saddles, in 5,451 force calls, of which the last 3,804 gained little or nothing.", "barrier_eV": {"r²SCAN": 0.95, "r²SCAN+rVV10": 0.96, "PBEsol": 0.91, "HSE06": 0.96, "DD-PBE0": 0.87}, "r²SCAN": {"lowest_site": {"film's_bonds_changed": "none", "neighbours_Å": "O 2.35, O 2.40, O 2.55, O 2.67", "guest's_Bader_charge_e": 0.92, "cell's_moment_μB": 0, "film's_strain_energy_eV": 0.35, "atoms_within_3.6_Å_of_the_guest_xyz": "O 0.26 -1.01 -2.11; O -1.43 1.84 0.57; O 1.51 0.80 1.90; O 0.57 2.48 -0.84; Si -0.37 3.06 0.34; H 2.48 -1.87 0.69; O -1.41 -2.69 -1.06; H -2.96 -0.77 1.04; Si 1.51 -0.45 -3.05; O 1.50 1.16 -2.87; Si -0.69 -2.33 -2.47; Si 3.07 0.32 1.58; H -3.52 -0.15 -0.52; O 3.45 0.95 0.13; Si -3.00 1.68 1.06"}, "highest_top": {"distance_from_the_lowest_site_Å": 9.6, "film's_bonds_changed_since_then": "none", "neighbours_Å": "O 2.21, O 2.31, H 2.33, H 2.52, O 2.73, O 2.89", "guest's_Bader_charge_e": 0.91, "cell's_moment_μB": 0, "film's_strain_energy_eV": 0.8, "atoms_within_3.6_Å_of_the_guest_xyz": "O -0.57 -0.94 -1.91; O 1.05 -1.79 1.02; H 0.89 1.50 1.54; H -0.35 0.54 2.44; C 0.72 0.74 2.31; O -2.58 -0.83 -0.34; Si 1.75 -0.81 2.14; O 1.70 0.21 -2.32; Si -2.15 -0.50 -1.88; Si 0.61 -0.78 -3.03; O -2.23 1.08 -2.05; H -0.27 3.12 -1.00; H -1.49 -2.27 2.12"}, "hops": [{"top_eV": 0.47, "top_is": "the highest point of a pull or a band, as no saddle converged", "neighbours_at_the_top_Å": "H 2.39, O 2.40, O 2.45", "next_site_eV": 0.1, "neighbours_there_Å": "O 2.45, O 2.56, O 2.66, O 2.75", "guest_moves_Å": 2.9, "film's_largest_move_Å": 1.8, "lesser_sites_passed": 1}, {"top_eV": 0.75, "top_is": "the highest point of a pull or a band, as no saddle converged", "neighbours_at_the_top_Å": "O 2.26, H 2.28, O 2.29, H 2.33", "next_site_eV": 0.5, "neighbours_there_Å": "H 2.30, O 2.39, O 2.40, H 2.43, O 2.51, H 2.54", "guest_moves_Å": 5.3, "film's_largest_move_Å": 1.8, "lesser_sites_passed": 1}, {"top_eV": 0.6, "neighbours_at_the_top_Å": "H 2.29, O 2.35, H 2.43, H 2.50, O 2.54", "next_site_eV": 0.06, "neighbours_there_Å": "O 2.24, O 2.39, O 2.46, O 2.55, O 2.64, O 2.73", "guest_moves_Å": 4.1, "film's_largest_move_Å": 0.8, "lesser_sites_passed": 1}, {"top_eV": 0.95, "neighbours_at_the_top_Å": "O 2.21, O 2.31, H 2.33, H 2.52, O 2.73, O 2.89", "next_site_eV": 0.84, "neighbours_there_Å": "O 2.23, O 2.26, O 2.32, H 2.38, H 2.43, H 2.55", "guest_moves_Å": 4.4, "film's_largest_move_Å": 1.6}], "film's_bonds_changed_at_the_end": "none", "lasting_change_in_the_film_eV": 0.0}}}, "run_times": ["further relaxations at one charge, in r²SCAN at the searches' cutoff, in our DFT code, 4 runs (145 atoms): 579 to 690 s each on 8 vCPUs (AMD EPYC).", "a stretch of the search for hops, in r²SCAN at the searches' cutoff, in our DFT code, 8 runs (145 atoms): 1,991 to 7,510 s each on 8 vCPUs (AMD EPYC, Intel Xeon).", "single points in r²SCAN, with the search for lower states, in our DFT code, 10 runs (144 to 145 atoms): 101 to 430 s each on 8 vCPUs (AMD EPYC, Intel Xeon).", "single points in r²SCAN, then r²SCAN+rVV10, then PBEsol, with the search for lower states, in our DFT code, 11 runs (145 atoms): 84 to 135 s each on 8 vCPUs (AMD EPYC).", "single points in HSE06, then DD-PBE0, with the search for lower states, in our DFT code, 11 runs (145 atoms): 14 to 33 s each on one H200.", "relaxations of the film with the guest taken out, in r²SCAN at the searches' cutoff, in our DFT code, 4 runs (144 atoms): 180 to 349 s each on 4 vCPUs (AMD EPYC).", "single point with r²SCAN, then the RPA, in our DFT code, 3 runs (145 atoms): 52 to 55 s each on one H200."]}